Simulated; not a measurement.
{"formula": "Sr4Zr4O11", "space_group": "P1", "property": "elastic stiffness", "method": {"name": "r²SCAN, from the stresses under strains of about 1% with the atoms relaxed, at 0 K", "program": "dft", "known_error": "In our tests of r²SCAN on semiconductors and insulators without moments, the bulk modulus was typically 6% from the measured one (167 crystals), and the shear modulus 4%, mostly too high (57)."}, "notes": ["The constants are the independent ones, in Voigt's notation, with x along a and y in the plane of a and b.", "The first three moduli are a polycrystal's, as Hill's means of Reuss's and Voigt's bounds, and they give the sound speeds and the Debye temperature. The hydrostatic bulk modulus is a single crystal's, in the limit of zero pressure. The minimum conductivity is Cahill's estimate of what vibrations alone would carry in the same solid fully disordered, at high temperature, and isn't the crystal's.", "An elastically stable crystal can still have unstable vibrations."], "structure": {"cell": {"a": 5.814, "b": 5.828, "c": 8.22, "alpha": 89.85, "beta": 89.99, "gamma": 90.02}, "sites": [["Sr", "1a", 0, 0, 0], ["Sr", "1a", 0.0069, 0.0442, 0.499], ["Sr", "1a", 0.5013, 0.5521, 0.4999], ["Sr", "1a", 0.5124, 0.4985, 0.0065], ["Zr", "1a", 0.0032, 0.5232, 0.7533], ["Zr", "1a", 0.0079, 0.5227, 0.2521], ["Zr", "1a", 0.5043, 0.0225, 0.7543], ["Zr", "1a", 0.5052, 0.0242, 0.253], ["O", "1a", 0.0782, 0.5422, 0.0039], ["O", "1a", 0.2235, 0.8064, 0.2934], ["O", "1a", 0.2296, 0.7948, 0.7117], ["O", "1a", 0.2938, 0.31, 0.289], ["O", "1a", 0.4327, 0.0345, 0.0045], ["O", "1a", 0.5735, 0.014, 0.5061], ["O", "1a", 0.7272, 0.7453, 0.7972], ["O", "1a", 0.7224, 0.7385, 0.2227], ["O", "1a", 0.7749, 0.2488, 0.7937], ["O", "1a", 0.7926, 0.2374, 0.2154], ["O", "1a", 0.9391, 0.5, 0.5057]], "relaxed_in": "r²SCAN", "starting_structure": "a calculated one from the Open Quantum Materials Database"}, "values": {"bulk_modulus_GPa": 141, "shear_modulus_GPa": 79.2, "young_modulus_GPa": 200, "poisson_ratio": 0.26, "elastically_stable": true, "elastic_constants_GPa": {"C11": 238, "C12": 96.8, "C13": 93.7, "C22": 229, "C23": 79.6, "C33": 275, "C44": 84.6, "C55": 80.6, "C66": 77.8, "C14": 2.2, "C15": 0.7, "C16": 18.7, "C24": 3.3, "C25": 0.4, "C26": 17.7, "C34": 3.1, "C35": -0.4, "C36": -0.1, "C45": 7.5, "C46": -0.8, "C56": 0.7}, "density_g_per_cm3": 5.31, "hydrostatic_bulk_modulus_GPa": 140, "bulk_modulus_bounds_GPa": [140, 142], "shear_modulus_bounds_GPa": [78.3, 80.0], "universal_anisotropy_index": 0.13, "bulk_over_shear_modulus": 1.78, "young_moduli_along_x_y_z_GPa": [180, 180, 228], "linear_compressibilities_along_x_y_z_per_TPa": [2.38, 2.75, 2.03], "longitudinal_sound_speed_km_per_s": 6.81, "transverse_sound_speed_km_per_s": 3.86, "mean_sound_speed_km_per_s": 4.29, "debye_temperature_K": 522, "minimum_lattice_thermal_conductivity_W_per_m_K": 1.3}, "ground_state": {"method": "r²SCAN", "program": "dft", "energy_above_hull_meV_per_atom": 58, "magnetic_order": "none"}, "notes_on_the_results": {"notes": ["The remaining notes are on the crystal's structure and ground state.", "At its size, the gap in r²SCAN is typically 20 to 40% too narrow, by our tests, and can be under half the real one."]}, "run_times": {"this_property": ["r²SCAN relaxation in a fixed cell for the elastic constants, 13 runs (19 atoms, 192 k-points): from 43 s (1 step) to 2.6 min (5 steps) on 16 vCPUs (AMD EPYC), summing to 21 min.", "r²SCAN single point for the elastic constants (19 atoms, 192 k-points): 24 s on 16 vCPUs (AMD EPYC).", "Together these used 5.6 vCPU-hours."]}}